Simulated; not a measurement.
{"formula": "CdAsBr", "space_group": "P2_1/m", "property": "orbital make-up of the electronic states", "method": {"name": "r²SCAN+rVV10, with Löwdin's projections of the states", "program": "our DFT code", "known_error": "In our tests on 61 crystals, our DFT code and VASP agreed within 0.05 eV on a centre and 1 point on a share nine times in ten, but another choice of orbitals often changes a share by 10 to 60% of itself, and typically moves a centre by 0.1 eV, or by 0.3 for an early metal's d and 0.7 for a metal's p."}, "notes": ["Our DFT code projects the states on free atoms' orbitals, made orthogonal by Löwdin's method, and our own script averages over energy, so counts and shares are approximate.", "A shell's centre is the mean energy of the middle 80% of its filled states, over all its element's atoms, and its marks are the means around their 10% and 90% points. Its count includes its share of the bonds, so a formally empty shell has one too.", "In our tests against measurement (in arXiv:1505.05245 and arXiv:2007.11150), r²SCAN put the d states of Zn and Cd 1.6 to 3.2 eV too high.", "Energies are from the valence-band top, and states are counted down to −17 eV. A shell may have gaps between its marks, so its centre is a mean and needn't be a level. Weight in a distant band can pull a mark far out, and the centre too.", "The shares of the highest filled and the lowest empty state are means over any states that are degenerate with them. Those within 0.3 eV can differ, since a flatter band nearby can outweigh that state.", "The rest of the states lies in shells that aren't named, such as most elements' outer s, or in no orbital, as between the atoms. Most metals' empty p shells aren't projected on, so their neighbours' counts and shares take in part of that weight.", "These states are calculated without spin–orbit coupling, which would split Br 4p."], "caution": "The crystal's structure or ground state is in some doubt; see the notes after the results.", "structure": {"cell": {"a": 4.526, "b": 3.807, "c": 10.058, "beta": 96.88}, "sites": [["Cd", "2e", -0.0078, 0.25, 0.2178], ["As", "2e", 0.4745, 0.25, 0.0772], ["Br", "2e", 0.7682, 0.25, 0.6229]], "relaxed_in": "r²SCAN+rVV10", "starting_structure": "a calculated one from the Alexandria database"}, "values": {"filled_shells": {"Cd 4d": {"electrons_per_atom": 10.0, "centre_eV": -8.82, "lower_mark_eV": -9.1, "upper_mark_eV": -8.5}, "As 4s": {"electrons_per_atom": 1.8, "centre_eV": -11.15, "lower_mark_eV": -13.5, "upper_mark_eV": -6.0}, "As 4p": {"electrons_per_atom": 3.7, "centre_eV": -3.29, "lower_mark_eV": null, "upper_mark_eV": -1.2}, "Br 4p": {"electrons_per_atom": 5.6, "centre_eV": -3.06, "lower_mark_eV": -4.9, "upper_mark_eV": -2.0}}, "shares_within_0.3_eV_of_the_valence_band_top_percent": {"As 4p": 79, "Br 4p": 5, "Cd 4d": 3, "As 4s": 1, "the rest": 12}, "shares_within_0.3_eV_of_the_conduction_band_bottom_percent": {"As 4p": 52, "As 4s": 18, "Br 4p": 10, "Cd 4d": 1, "the rest": 19}, "shares_of_the_highest_filled_state_percent": {"As 4p": 82, "Br 4p": 3, "Cd 4d": 3, "the rest": 11}, "shares_of_the_lowest_empty_state_percent": {"As 4p": 45, "As 4s": 20, "Br 4p": 10, "Cd 4d": 1, "the rest": 24}}, "ground_state": {"method": "r²SCAN+rVV10", "program": "our DFT code", "energy_above_hull_meV_per_atom": 85, "magnetic_order": "none"}, "notes_on_the_results": {"notes": ["Part of As 4p lies far down, among the s bands, which pull its lower mark down to −7.7 eV, so that isn't given as a value.", "The remaining notes are on the crystal's structure and ground state.", "The crystal's relaxation moved far from the starting structure.", "In r²SCAN+rVV10, a gap as narrow as this crystal's is often half the real one, or less."]}, "run_times": {"this_property": ["Our DFT code, r²SCAN+rVV10 single point with density of states (6 atoms, 168 k-points, 1,170-point k-mesh for the density of states): 26 s on 16 vCPUs (Intel Xeon)."]}}